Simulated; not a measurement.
{"material": "amorphous Ga₂Ti₂O₇ on monolayer MoSe₂", "family": "amorphous insulators on monolayer channels", "design": {"channel": "MoSe2", "host": "Ga", "guest": "Ti", "share": 0.5, "nitrogen": 0}, "what": "one cell of amorphous Ga₂Ti₂O₇", "formula": "Ga20Ti20O70", "method": "Quenched from the melt with the learned potential PET-MAD, which also gave the vibrations, and relaxed with its cell in r²SCAN (our DFT code). The gap with vibrations is from one snapshot, so its difference from the gap at rest is noisy. A gap is at Γ. It passes over one filled level for every 20 anions, and up to as many empty ones that are spread over fewer than ten atoms. The optical permittivity is from r²SCAN in VASP.", "check_against_measurements": {"summary": "This method failed its check, against 20 barriers for holes by photoemission on MoS₂ and WS₂ of one or more layers. A change of insulator was 1.31 eV off (root mean square), where 0.5 was allowed and predicting no change gives 1.28. The values were 1.0 eV off, and the worst, one each of TiO₂ and ZnO, 2.5 eV. Three changes of channel on silica were 0.95 eV off, against 0.57. Six conduction edges by internal photoemission were from 0.4 eV too low to 1.4 eV too high. These figures are from before hydrogen was tethered to the anions in the melt. The channel's gap, which the barrier for electrons subtracts, is unchecked, as are the density, the permittivity and the bonds.", "properties": {}}, "caveats": ["By our own rule, a cell is partly crystallised if its cations' strongest Bragg peak is over half a perfect crystal's. Glassy ones have 0.15 to 0.4 of it, and some lie between.", "The hybrid's gaps of these glasses can miss those of real films by about 2 eV either way. Silica's is 9.9 eV against a measured 8.9 (Afanas'ev and Stesmans, 2000)."], "quench_ps": 15.0, "partly_crystallised": false, "density_g_cm3": 3.982, "optical_permittivity_zz": 3.978, "gap_ev": {"r2scan": 3.556, "hse06": 4.823, "dielectric_dependent_pbe0": 5.608, "dielectric_dependent_pbe0_with_vibrations": 5.162}, "cations": {"Ga": {"anions_around": 4.35, "median_bond_angstrom": 1.878}, "Ti": {"anions_around": 5.05, "median_bond_angstrom": 1.895}}, "largest_force_left_ev_angstrom": 0.054, "structure_from_learned_potential": {"lattice_angstrom": [[11.351, 0.0, 0.0], [0.0, 11.351, 0.0], [0.0, 0.0, 11.351]], "sites_fractional": [["O", 0.4555, 0.993, 0.3924], ["Ti", 0.306, 0.212, 0.1941], ["O", 0.4996, 0.2605, 0.8154], ["O", 0.0824, 0.9025, 0.0431], ["O", 0.1112, 0.4304, 0.5751], ["Ti", 0.8574, 0.2093, 0.8943], ["Ti", 0.1656, 0.8488, 0.8813], ["Ti", 0.514, 0.2253, 0.9908], ["Ti", 0.4189, 0.8848, 0.7491], ["O", 0.8236, 0.9001, 0.9341], ["Ga", 0.2446, 0.7231, 0.6], ["O", 0.2025, 0.4388, 0.9505], ["O", 0.8704, 0.898, 0.1726], ["O", 0.5626, 0.5082, 0.764], ["O", 0.3611, 0.0362, 0.7366], ["O", 0.6636, 0.6925, 0.9283], ["Ga", 0.7613, 0.0023, 0.1015], ["O", 0.1804, 0.1713, 0.0614], ["O", 0.3248, 0.2286, 0.3507], ["O", 0.2736, 0.7962, 0.452], ["Ga", 0.1976, 0.0127, 0.0646], ["Ga", 0.5194, 0.2912, 0.4878], ["Ga", 0.3095, 0.7162, 0.1051], ["O", 0.6322, 0.2533, 0.3728], ["O", 0.6442, 0.3465, 0.594], ["O", 0.1077, 0.9882, 0.8263], ["O", 0.7393, 0.7948, 0.4194], ["Ga", 0.3255, 0.4469, 0.0635], ["O", 0.041, 0.838, 0.372], ["O", 0.456, 0.7076, 0.7702], ["Ti", 0.3996, 0.5182, 0.3222], ["Ga", 0.7052, 0.7318, 0.0836], ["O", 0.2518, 0.2307, 0.8222], ["O", 0.2347, 0.5092, 0.3863], ["O", 0.0002, 0.2714, 0.9023], ["Ti", 0.7701, 0.114, 0.3997], ["O", 0.4502, 0.7435, 0.0235], ["Ga", 0.4926, 0.6026, 0.647], ["O", 0.9786, 0.4495, 0.2686], ["O", 0.9966, 0.9293, 0.6113], ["Ga", 0.5358, 0.0307, 0.2523], ["O", 0.4311, 0.425, 0.4788], ["O", 0.2178, 0.6886, 0.9718], ["O", 0.3321, 0.5829, 0.6135], ["Ti", 0.8766, 0.8368, 0.3221], ["Ga", 0.2722, 0.4393, 0.5423], ["Ga", 0.001, 0.3001, 0.5333], ["Ga", 0.1553, 0.2784, 0.9403], ["O", 0.4477, 0.5092, 0.9715], ["O", 0.6196, 0.6493, 0.56], ["O", 0.8653, 0.6952, 0.0693], ["Ti", 0.0055, 0.5541, 0.6212], ["O", 0.5393, 0.9033, 0.8591], ["Ga", 0.0449, 0.9791, 0.4665], ["Ti", 0.3617, 0.1937, 0.7227], ["O", 0.6966, 0.0577, 0.2507], ["O", 0.2539, 0.0429, 0.2185], ["O", 0.442, 0.9156, 0.191], ["O", 0.873, 0.1033, 0.7743], ["O", 0.0575, 0.161, 0.6005], ["O", 0.4883, 0.4196, 0.2443], ["O", 0.2531, 0.8119, 0.7356], ["O", 0.3007, 0.9201, 0.9717], ["Ti", 0.5074, 0.6348, 0.9084], ["Ga", 0.6917, 0.8439, 0.8558], ["O", 0.8496, 0.2485, 0.455], ["O", 0.7324, 0.8377, 0.7039], ["O", 0.4806, 0.1654, 0.581], ["O", 0.256, 0.7992, 0.2375], ["O", 0.377, 0.2901, 0.047], ["Ti", 0.7492, 0.745, 0.5823], ["O", 0.6328, 0.295, 0.0713], ["Ga", 0.1288, 0.4041, 0.3058], ["Ti", 0.651, 0.6413, 0.3642], ["O", 0.7449, 0.3199, 0.8375], ["O", 0.8163, 0.1283, 0.0241], ["Ti", 0.9646, 0.5826, 0.1861], ["O", 0.1069, 0.6632, 0.531], ["O", 0.9003, 0.0129, 0.3915], ["O", 0.2259, 0.3604, 0.1851], ["O", 0.028, 0.7555, 0.8848], ["Ti", 0.0098, 0.0495, 0.7115], ["O", 0.4867, 0.6395, 0.3688], ["O", 0.8853, 0.6847, 0.2936], ["Ga", 0.7682, 0.3885, 0.4919], ["O", 0.6465, 0.8869, 0.0769], ["Ti", 0.3155, 0.9269, 0.3205], ["O", 0.4757, 0.1712, 0.1976], ["O", 0.8745, 0.6539, 0.6009], ["O", 0.8984, 0.422, 0.5856], ["O", 0.5142, 0.0729, 0.9987], ["O", 0.6849, 0.0446, 0.5054], ["Ti", 0.15, 0.7157, 0.369], ["Ga", 0.5285, 0.0187, 0.5359], ["Ti", 0.9406, 0.8245, 0.0072], ["Ga", 0.585, 0.2959, 0.2236], ["O", 0.7162, 0.5005, 0.392], ["Ga", 0.4778, 0.9124, 0.0232], ["O", 0.1993, 0.0242, 0.4428], ["O", 0.2843, 0.2729, 0.591], ["O", 0.331, 0.5713, 0.1735], ["O", 0.0068, 0.5354, 0.0327], ["O", 0.4913, 0.8837, 0.6125], ["Ti", 0.6194, 0.3587, 0.7547], ["Ga", 0.2195, 0.1846, 0.4667], ["O", 0.0963, 0.2738, 0.3998], ["O", 0.055, 0.5573, 0.7692], ["Ti", 0.1064, 0.5749, 0.9229], ["O", 0.6556, 0.6533, 0.209], ["O", 0.1033, 0.6443, 0.2317]]}, "structure_after_r2scan": {"lattice_angstrom": [[11.299, -0.162, -0.175], [-0.162, 11.283, 0.232], [-0.175, 0.232, 11.364]], "sites_fractional": [["O", 0.4648, 0.986, 0.3932], ["Ti", 0.3113, 0.2074, 0.2022], ["O", 0.5102, 0.2637, 0.815], ["O", 0.0823, 0.9014, 0.0408], ["O", 0.1113, 0.4281, 0.5759], ["Ti", 0.8644, 0.2096, 0.8844], ["Ti", 0.16, 0.8489, 0.8785], ["Ti", 0.511, 0.2352, 0.9878], ["Ti", 0.414, 0.8865, 0.7504], ["O", 0.8229, 0.9056, 0.9284], ["Ga", 0.2434, 0.7203, 0.6041], ["O", 0.2, 0.4375, 0.9595], ["O", 0.8713, 0.897, 0.1694], ["O", 0.5694, 0.5173, 0.7694], ["O", 0.3546, 0.0357, 0.742], ["O", 0.662, 0.701, 0.9298], ["Ga", 0.7656, 0.009, 0.1044], ["O", 0.1864, 0.1681, 0.0676], ["O", 0.3373, 0.2148, 0.3708], ["O", 0.2769, 0.7915, 0.4528], ["Ga", 0.2025, 0.0077, 0.0724], ["Ga", 0.4755, 0.2738, 0.46], ["Ga", 0.3068, 0.7248, 0.0998], ["O", 0.6238, 0.2661, 0.3819], ["O", 0.6415, 0.3536, 0.6009], ["O", 0.1082, 0.9921, 0.8219], ["O", 0.7477, 0.7925, 0.4171], ["Ga", 0.3298, 0.4485, 0.0687], ["O", 0.0447, 0.827, 0.3712], ["O", 0.4528, 0.7105, 0.7709], ["Ti", 0.3967, 0.5214, 0.3167], ["Ga", 0.7038, 0.7401, 0.0844], ["O", 0.2709, 0.2338, 0.8321], ["O", 0.223, 0.5278, 0.3809], ["O", 0.0118, 0.2661, 0.892], ["Ti", 0.7811, 0.1019, 0.3987], ["O", 0.4504, 0.7438, 0.0207], ["Ga", 0.496, 0.6105, 0.6517], ["O", 0.9781, 0.4448, 0.2623], ["O", 0.9868, 0.9253, 0.6116], ["Ga", 0.5403, 0.0275, 0.2512], ["O", 0.4149, 0.4242, 0.4669], ["O", 0.2117, 0.6891, 0.968], ["O", 0.3352, 0.5831, 0.6136], ["Ti", 0.8821, 0.8261, 0.3183], ["Ga", 0.2694, 0.4434, 0.5435], ["Ga", 0.9996, 0.3015, 0.5266], ["Ga", 0.1658, 0.2747, 0.9394], ["O", 0.4515, 0.5045, 0.9735], ["O", 0.6187, 0.6569, 0.5584], ["O", 0.8606, 0.6954, 0.0674], ["Ti", 0.0008, 0.5496, 0.6179], ["O", 0.5388, 0.9134, 0.8593], ["Ga", 0.0492, 0.9599, 0.4682], ["Ti", 0.37, 0.1943, 0.7265], ["O", 0.7009, 0.0646, 0.2491], ["O", 0.2579, 0.0381, 0.2276], ["O", 0.4445, 0.9113, 0.1929], ["O", 0.8704, 0.1047, 0.7652], ["O", 0.0623, 0.1621, 0.599], ["O", 0.4871, 0.4266, 0.2404], ["O", 0.247, 0.8109, 0.7355], ["O", 0.299, 0.9144, 0.9835], ["Ti", 0.5067, 0.6372, 0.9113], ["Ga", 0.6881, 0.8519, 0.8497], ["O", 0.8495, 0.2431, 0.4482], ["O", 0.7267, 0.8409, 0.6998], ["O", 0.4824, 0.1612, 0.5825], ["O", 0.2601, 0.7934, 0.2397], ["O", 0.3777, 0.2905, 0.0565], ["Ti", 0.7534, 0.7491, 0.5833], ["O", 0.631, 0.3, 0.0746], ["Ga", 0.1284, 0.4055, 0.302], ["Ti", 0.649, 0.6433, 0.3664], ["O", 0.7599, 0.3281, 0.8361], ["O", 0.8192, 0.1333, 0.0187], ["Ti", 0.9583, 0.5819, 0.1797], ["O", 0.1056, 0.6599, 0.5314], ["O", 0.9066, 0.0042, 0.3879], ["O", 0.2388, 0.3576, 0.2013], ["O", 0.0199, 0.76, 0.88], ["Ti", 0.0044, 0.0487, 0.7063], ["O", 0.4822, 0.6429, 0.3665], ["O", 0.8835, 0.6738, 0.2928], ["Ga", 0.7511, 0.3725, 0.484], ["O", 0.6469, 0.8953, 0.0774], ["Ti", 0.3224, 0.9176, 0.3291], ["O", 0.4765, 0.1724, 0.2129], ["O", 0.8737, 0.653, 0.6095], ["O", 0.8948, 0.4192, 0.5704], ["O", 0.5038, 0.0814, 0.0066], ["O", 0.6916, 0.035, 0.5056], ["Ti", 0.1571, 0.7008, 0.3631], ["Ga", 0.5352, 0.0202, 0.5385], ["Ti", 0.9384, 0.8261, 0.0023], ["Ga", 0.5856, 0.3047, 0.2253], ["O", 0.7116, 0.5034, 0.393], ["Ga", 0.4799, 0.9153, 0.0235], ["O", 0.2006, 0.0173, 0.4526], ["O", 0.2889, 0.2729, 0.5962], ["O", 0.3245, 0.5755, 0.1679], ["O", 0.9965, 0.5338, 0.0271], ["O", 0.4829, 0.8864, 0.6155], ["Ti", 0.6298, 0.3693, 0.7536], ["Ga", 0.2144, 0.178, 0.4788], ["O", 0.1017, 0.2748, 0.4006], ["O", 0.0548, 0.553, 0.7672], ["Ti", 0.1018, 0.57, 0.9224], ["O", 0.6506, 0.6648, 0.2115], ["O", 0.0962, 0.6534, 0.2184]]}, "run_times": ["r²SCAN and HSE06 on the channel in our DFT code, 2 runs (3 to 12 atoms): 10 to 58 s each on 16 vCPUs (AMD EPYC).", "melt, quench and vibrations of the glass with PET-MAD, 6 runs (110 atoms): 2,395 to 4,242 s each on 4 vCPUs (AMD EPYC).", "r²SCAN relaxation of the glass in our DFT code, 6 runs (110 atoms): 220 to 949 s each on 16 vCPUs (AMD EPYC, Intel Xeon).", "levels of the glass in our DFT code, once with HSE06 and twice with dielectric-dependent PBE0, 6 runs (110 atoms): 337 to 811 s each on 16 vCPUs (AMD EPYC, Intel Xeon).", "melt and quench of the film with PET-MAD, 16 runs (144 atoms): 2,376 to 3,022 s each on 4 vCPUs (AMD EPYC).", "relaxation of the sheet on the film with PET-MAD and D3, 16 runs (180 atoms): 436 to 710 s each on 4 vCPUs (AMD EPYC).", "r²SCAN+rVV10 relaxation of the stack in our DFT code, 16 runs (180 atoms): 80 to 238 s each on 16 vCPUs (AMD EPYC, Intel Xeon)."]}